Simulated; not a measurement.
{"formula": "Ba2Co2Ge2C", "space_group": "P-1", "property": "magnetic ground state among collinear orders", "method": {"name": "r²SCAN", "program": "dft", "known_error": "On metals of V to Ni other than oxides and halides in our tests, it told rightly whether a magnet has a net moment or is an antiferromagnet in 82 of 96, made strong magnets' net moments 14% too large on average, and gave moments to 13 of 22 that have no magnetic order. Its competing phases and elements may have used any of our builds. Put on one zero, their energies agreed within 0.13 meV per atom in nine of ten, but about one magnetic run in fifty ended in another state."}, "notes": ["r²SCAN puts the magnetic metals Cr, Fe and Co too low in energy beside many of their compounds, so one that has been made can seem unstable, most of all where that element is among its competing phases."], "structure": {"cell": {"a": 4.239, "b": 6.055, "c": 6.54, "alpha": 97.33, "beta": 106.16, "gamma": 105.52}, "sites": [["Ba", "2i", 0.2519, 0.8032, 0.6792], ["Co", "2i", 0.0486, 0.2678, 0.9282], ["Ge", "2i", 0.4425, 0.6209, 0.1771], ["C", "1a", 0, 0, 0]], "relaxed_in": "r²SCAN", "starting_structure": "a calculated one from the Alexandria database"}, "values": {"magnetic_order": "none", "kind_of_order_is_decided_in_this_method": true, "net_moment_μB_per_formula_unit": 0.0}, "ground_state": {"method": "r²SCAN", "program": "dft", "energy_above_hull_meV_per_atom": 120}, "notes_on_the_results": {"notes": ["No lower state came from starting with parallel or opposed spins."]}}